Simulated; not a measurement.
{"formula": "Ba3Nb2VO9", "space_group": "P-3m1", "property": "phonon spectrum", "method": {"name": "harmonic phonons by finite displacements in r²SCAN+U", "program": "The DFT code for the forces and phonopy 4.13 for the interpolation, with our own scripts for the force constants and sums", "known_error": "In our tests of r²SCAN on magnetic insulators, mostly with a U, the highest optical frequency at Γ, without any longitudinal shift, was typically 1% from the measured one and at worst 35% (17 crystals), and the entropy, which lacks the spins' part, up to 22% too low (4)."}, "notes": ["The force constants are from frozen waves at 6 distinct wavevectors, on a superlattice that is at least 11 Å across.", "Its magnetic state has less symmetry than its space group, as has any distortion that comes with it, which can split modes, and where it makes two kinds of one named point, the softer is listed.", "The LO–TO splitting is from Born charges and ε∞ found by perturbation theory with PBEsol+U, on the crystal as relaxed in PBEsol+U, with a U of 2.4 eV on V, so the longitudinal modes and the highest frequency are less sure than the rest.", "The optical frequencies at Γ are without the shift of the longitudinal modes.", "The sums over the modes are given whether or not the crystal survives to each temperature, and leave out anharmonicity, thermal expansion and the spins' part.", "An instability between the calculated wavevectors could be missed, as could a weak one to a uniform strain.", "The Debye temperature is that of a Debye spectrum with the same mean frequency, and can lie far from the usual one, which rests on the sound waves.", "The dispersion's lines are in the reciprocal axes of the conventional cell, and run from Γ up to the wave that doubles the primitive cell. A point with * is interpolated, which is least sure for the lowest branches, and can make a real mode imaginary. At ζ = 0 the longitudinal modes have their shift for that direction. The moments make some equivalent directions unlike. Each line is only one of those, and its indices don't say which.", "The remaining notes are on the crystal's structure and ground state.", "In our tests on oxides, the gap in r²SCAN with a U missed measured ones by 0.5 eV on average, and was about as often too wide as too narrow.", "r²SCAN+U can choose the wrong magnetic order, or give one to a crystal that really has none."], "caution": "The crystal's structure or ground state is in some doubt; see the notes after the results.", "structure": {"cell": {"a": 5.777, "c": 7.09}, "sites": [["Ba", "1a", 0, 0, 0], ["Ba", "2d", "1/3", "2/3", 0.3345], ["Nb", "2d", "1/3", "2/3", 0.8228], ["V", "1b", 0, 0, 0.5], ["O", "3e", 0.5, 0, 0], ["O", "6i", 0.171, 0.829, 0.6732]], "relaxed_in": "r²SCAN+U (U = 1 eV on V)", "starting_structure": "a calculated one from the Alexandria database"}, "values": {"has_imaginary_modes": false, "highest_frequency_cm-1": 752, "optical_frequencies_at_gamma_cm-1": [102, 103, 103, 105, 112, 112, 141, 141, 142, 175, 176, 183, 184, 185, 198, 249, 254, 268, 282, 288, 290, 294, 303, 304, 306, 308, 329, 384, 386, 407, 407, 431, 432, 488, 490, 532, 585, 590, 593, 595, 685, 746], "highest_longitudinal_frequency_at_gamma_cm-1": 751, "frequencies_at_zone_boundary_cm-1": {"A": [69, 69, 80, 80, 99, 119, 119, 120, 122, 141, 142, 144, 161, 162, 163, 171, 171, 199, 240, 245, 258, 263, 305, 308, 311, 312, 314, 318, 321, 370, 373, 410, 411, 411, 435, 438, 486, 488, 589, 591, 593, 594, 640, 682, 752], "M": [86, 87, 87, 96, 97, 99, 99, 101, 120, 161, 166, 180, 180, 182, 199, 200, 226, 241, 243, 247, 251, 256, 278, 307, 311, 320, 342, 351, 354, 361, 378, 388, 398, 444, 444, 448, 479, 480, 519, 591, 596, 598, 669, 705, 724], "L": [90, 92, 94, 97, 99, 100, 100, 108, 143, 150, 153, 181, 182, 187, 196, 220, 226, 226, 227, 254, 271, 273, 280, 310, 311, 318, 318, 332, 344, 353, 378, 384, 390, 440, 446, 466, 479, 491, 510, 591, 592, 608, 656, 704, 726]}, "dispersion_cm-1": {"(ζ, 0, 0)": {"ζ = 0": [0, 0, 0, 102, 103, 103, 105, 112, 112, 141, 142, 154, 176, 178, 183, 184, 185, 198, 253, 268, 282, 285, 288, 292, 298, 303, 304, 308, 329, 384, 386, 398, 407, 409, 431, 432, 489, 510, 532, 585, 590, 595, 650, 685, 746], "ζ = 1/4*": [57, 58, 93, 95, 101, 101, 106, 109, 109, 149, 150, 163, 167, 192, 195, 202, 206, 224, 238, 250, 251, 277, 290, 300, 305, 311, 321, 323, 340, 379, 386, 399, 403, 420, 439, 443, 484, 496, 524, 589, 594, 596, 660, 693, 737], "ζ = 1/2": [86, 87, 87, 96, 97, 99, 99, 101, 120, 161, 166, 180, 180, 182, 199, 200, 226, 241, 243, 247, 251, 256, 278, 307, 311, 320, 342, 351, 354, 361, 378, 388, 398, 444, 444, 448, 479, 480, 519, 591, 596, 598, 669, 705, 724]}, "(ζ, ζ, 0)": {"ζ = 0": [0, 0, 0, 102, 103, 103, 105, 112, 112, 141, 141, 154, 176, 179, 183, 184, 185, 198, 250, 268, 282, 284, 288, 293, 300, 303, 304, 307, 329, 384, 386, 399, 407, 408, 431, 432, 488, 511, 532, 585, 590, 593, 651, 685, 746], "ζ = 1/3*": [87, 90, 91, 92, 94, 96, 102, 111, 112, 168, 169, 170, 189, 190, 191, 214, 231, 232, 242, 246, 246, 282, 292, 294, 304, 337, 338, 350, 355, 355, 380, 386, 386, 447, 447, 451, 469, 502, 504, 591, 594, 601, 671, 714, 715], "ζ = 1/2": [86, 87, 87, 96, 97, 99, 99, 101, 120, 161, 166, 180, 180, 182, 199, 200, 226, 241, 243, 247, 251, 256, 278, 307, 311, 320, 342, 351, 354, 361, 378, 388, 398, 444, 444, 448, 479, 480, 519, 591, 596, 598, 669, 705, 724]}, "(0, 0, ζ)": {"ζ = 0": [0, 0, 0, 103, 103, 105, 105, 112, 112, 141, 142, 160, 175, 176, 183, 184, 185, 198, 249, 254, 268, 282, 288, 291, 294, 303, 304, 306, 309, 384, 386, 406, 407, 410, 432, 432, 488, 490, 585, 590, 593, 595, 620, 685, 751], "ζ = 1/4*": [43, 43, 73, 94, 94, 105, 114, 117, 117, 148, 148, 156, 157, 158, 159, 183, 184, 229, 233, 244, 249, 281, 299, 301, 303, 305, 306, 315, 317, 377, 380, 409, 410, 416, 420, 442, 487, 489, 586, 591, 592, 595, 629, 684, 752], "ζ = 1/2": [69, 69, 80, 80, 99, 119, 119, 120, 122, 141, 142, 144, 161, 162, 163, 171, 171, 199, 240, 245, 258, 263, 305, 308, 311, 312, 314, 318, 321, 370, 373, 410, 411, 411, 435, 438, 486, 488, 589, 591, 593, 594, 640, 682, 752]}}, "density_of_states": {"bin_width_cm-1": 40, "percent_of_modes": [0, 2, 17, 4, 11, 7, 7, 10, 7, 6, 4, 5, 5, 1, 6, 1, 2, 2, 2]}, "mean_frequency_cm-1": 311, "mean_frequency_by_element_cm-1": {"Ba": 109, "Nb": 255, "V": 267, "O": 396}, "debye_temperature_of_the_mean_frequency_K": 597, "widest_gap_cm-1": 12, "branch_groups": [{"branches": 42, "range_cm-1": [0, 608], "kinetic_energy_percent": {"O": 57, "Ba": 21, "Nb": 14}}, {"branches": 1, "range_cm-1": [620, 671], "kinetic_energy_percent": {"O": 90}}, {"branches": 2, "range_cm-1": [682, 752], "kinetic_energy_percent": {"O": 98}}], "zero_point_energy_meV_per_atom": 57.9, "vibrational_free_energy_meV_per_atom": {"50 K": 58, "100 K": 56, "200 K": 45, "298 K": 26, "600 K": -69, "1000 K": -253}, "vibrational_entropy_J_per_K_mol_atoms": {"50 K": 1.5, "100 K": 5.8, "200 K": 14.8, "298 K": 22.2, "600 K": 37.6, "1000 K": 49.9}, "isochoric_heat_capacity_J_per_K_mol_atoms": {"50 K": 3.6, "100 K": 9.2, "200 K": 16.7, "298 K": 20.2, "600 K": 23.5, "1000 K": 24.4}, "isochoric_specific_heat_at_298_K_J_per_g_K": 0.382, "mean_on_site_force_constant_N_per_m": {"Ba": 110, "Nb": 452, "V": 232, "O": 173}, "rms_displacement_along_one_axis_at_298_K_Å": {"Ba": 0.075, "Nb": 0.054, "V": 0.057, "O": 0.079}, "rms_displacement_along_one_axis_at_0_K_Å": {"Ba": 0.035, "Nb": 0.03, "V": 0.037, "O": 0.057}, "rms_displacement_by_axis_at_298_K_Å": {"Ba": {"c": 0.075, "perpendicular to c": 0.075}, "Nb": {"c": 0.053, "perpendicular to c": 0.054}, "V": {"c": 0.058, "perpendicular to c": 0.057}, "O": {"c": 0.079, "perpendicular to c": 0.079}}}, "ground_state": {"method": "r²SCAN+U", "program": "dft", "energy_above_hull_meV_per_atom": 0, "magnetic_order": "antiferromagnetic"}, "notes_on_the_results": {"notes": ["The zone's boundary is listed only where a wave doubles the cell. The softest mode there has 71% of its kinetic energy on Ba and 21% on Nb, and moves the atoms mostly perpendicular to c. Ba moves furthest.", "The forces are those of its calculated antiferromagnetic order at 0 K.", "The remaining notes are on the crystal's structure and ground state.", "A non-collinear magnetic order, of which none was calculated, is likely to be lower."]}, "run_times": {"this_property": ["r²SCAN+U single point, 131 runs (spin-polarised): from 34 s (30 atoms, 128 k-points) to 2.4 min (60 atoms, 64 k-points) on 16 vCPUs (AMD EPYC), summing to 3.0 h.", "PBEsol+U single point (30 atoms, 24 k-points, spin-polarised): 21 s on 4 vCPUs (AMD EPYC).", "PBEsol+U single point, 2 runs (30 atoms, spin-polarised): 18 s (96 k-points) and 31 s (128 k-points) on 16 vCPUs (AMD EPYC).", "PBEsol+U relaxation (30 atoms, 48 k-points, spin-polarised, 5 steps): 24 s on 16 vCPUs (AMD EPYC).", "PBEsol+U single point with band energies, 3 runs (30 atoms, 96 k-points, spin-polarised): from 18 s (bands at 10 k-points) to 52 s (bands at 118 k-points) on 16 vCPUs (AMD EPYC), summing to 1.7 min.", "PBEsol+U DFPT permittivity and Born charges with their ground state (30 atoms, 72 k-points, further k-points of its own for the field's response, spin-polarised): 2.4 min on 16 vCPUs (AMD EPYC).", "phonopy, phonon spectrum and thermal properties from given force constants (15 atoms): 4 s on 4 vCPUs (AMD EPYC).", "phonopy, phonon density of states from given force constants (15 atoms): 2 s on 4 vCPUs (AMD EPYC).", "phonopy, phonon dispersion from given force constants (15 atoms): 2 s on 4 vCPUs (AMD EPYC).", "Together these used 50 vCPU-hours."]}}